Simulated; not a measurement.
{"formula": "TlAuS2", "space_group": "P4/mbm", "property": "optical response and colour of a metal", "method": {"name": "r²SCAN+rVV10", "program": "dft", "known_error": "In our tests on 21 metals, its reflectance near 633 nm missed the measured one by 4 percentage points in the median, but by 19 to 28 in copper, TiN and AuAl₂, and in an earlier test by 38 in VN."}, "notes": ["The spectrum is that of independent particles, without local fields or spin–orbit coupling. The free electrons' damping isn't calculated, but taken as 0.1 eV. The transitions between bands are smeared by 0.1 eV, and their lifetimes, which would smooth peaks and dips, are left out.", "A reflectance is a flat surface's at normal incidence, and the colour is that of its mirror reflection in daylight. They and ε are means over polarisations. The film is free-standing and has that mean ε, and the sunlight is AM1.5G. The sphere is far smaller than the wavelength, and a value for a range is a mean over photon energy. The dip is the lowest clear local minimum from 390 to 750 nm, and its place is only rough.", "r²SCAN+rVV10 puts the filled d bands of Au too high, so any transitions from them begin too low, in a true metal by some tenths of an eV."], "caution": "Some of these results are doubtful; see the notes after them.", "structure": {"cell": {"a": 7.451, "c": 3.491}, "sites": [["Tl", "2a", 0, 0, 0], ["Au", "2d", 0, 0.5, 0], ["S", "4h", 0.1512, 0.6512, 0.5]], "relaxed_in": "r²SCAN+rVV10", "starting_structure": "a calculated one, made by putting other elements into a structure from the Materials Project or the Crystallography Open Database and relaxing it with the learned potential PET-OMat"}, "values": {"unscreened_plasma_energy_of_free_electrons_eV": null, "polarisation_of_plasmon_and_onset": "none, as they are those of the mean ε", "lowest_plasmon_eV": null, "interband_onset_eV": 0.77, "reflectance_percent": {"450 nm": 35, "550 nm": 37, "633 nm": 37, "650 nm": 37}, "permittivity_at_633_nm": {"ε1": 16, "ε2": 7.1}, "dip_in_reflectance": {"wavelength_nm": 480, "reflectance_percent": 33}, "interband_ε2": {"0.5 eV": 0.02, "0.75 eV": 0.93, "1 eV": 1.3, "1.25 eV": 1.7, "1.5 eV": 2.3, "2 eV": 8.3, "3 eV": 11, "5 eV": 8.7}, "colour_CIELAB": {"L*": 67, "a*": 1, "b*": 3, "C*": 3}, "sunlight_absorbed_by_an_opaque_piece_percent": 66, "daylight_through_a_10_nm_film_percent": 36, "width_of_hyperbolic_range_eV": 0.0, "absorption_of_a_small_sphere_in_water_um2_per_um3": {"400 to 700 nm": 7.8, "700 to 1350 nm": 1.2}, "mean_interband_ε2_from_800_to_2500_nm": 1.3}, "ground_state": {"method": "r²SCAN+rVV10", "program": "dft", "energy_above_hull_meV_per_atom": 10, "magnetic_order": "none"}, "notes_on_the_results": {"notes": ["In this method it is a semimetal, whose few free carriers depend on how the Fermi level is smeared. Their plasma energy comes out about 0.4 eV (0.4 across c and 0.5 along c), which is too rough to count as a value, and the plasmon gets none either.", "Up to 8 eV, the mean ε₂ of the transitions between bands has 5 peaks, of which the lowest in energy and the most prominent are 11 at 2.2 eV, 8.8 at 5.1 eV, 8.2 at 6.0 eV and 6.6 at 7.5 eV. It first reaches 1 at 0.77 eV.", "At 633 nm, by axis, ε is 11 + 4.9i across c and 26 + 12i along c. Depending on the polarisation, it reflects 32% across c and 48% along c, a contrast of 16 points.", "The absorption of a small sphere of it in water has no strong, clear peak between 0.5 and 5 eV, but rises to 40 μm² per μm³ by 5 eV. The sphere's plasmon needs ε₁ near −3.5 and a small ε₂.", "From 3.16 eV to 4.05 eV, ε₁ is negative for one polarisation and positive for another, and that is the widest of several such stretches. But to count as hyperbolic it has to be larger in size than ε₂ in both, and no such range is 0.05 eV wide. Within that stretch it comes nearest at 3.52 eV, where ε is 7.7 + 8.1i across c and −1.7 + 12i along c.", "The remaining notes are on the crystal's structure and ground state.", "The ground state's bands, in r²SCAN+rVV10, touch or overlap only slightly, and that functional can close a real gap."]}, "run_times": {"this_property": ["r²SCAN+rVV10 single point with independent-particle optics (8 atoms, 288 k-points, 144-point k-mesh for the optics, 99 bands, k·p interpolation between the k-points): 32 s on 4 vCPUs (Intel Xeon)."]}}